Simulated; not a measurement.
{"formula": "Mg5FeO6", "space_group": "C2/m", "property": "refractive index and optical absorption", "method": {"name": "r²SCAN+U by independent particles, moved to HSE06's gap, without excitons, local fields, phonons or spin–orbit coupling", "program": "dft", "known_error": "We have no test on magnets, and in our tests on 54 other crystals with direct gaps over 1.2 eV, it missed the refractive index measured below the gap by 3% on average."}, "notes": ["Those differ slightly, which adds to the error of any difference between the runs, and can by itself fail a check.", "In a magnet one shift for all transitions is crude, and those within an ion's own shell, which colour many such crystals, are missing.", "The onsets share the error of HSE06's gap. In our tests on 44 magnetic insulators of 3d metals, HSE06 missed the measured gap, mostly an edge of absorption, by 0.7 eV on average, and was usually too wide.", "The remaining notes are on the crystal's structure and ground state.", "In our tests on oxides, the gap in r²SCAN with a U missed measured ones by 0.5 eV on average, and was about as often too wide as too narrow.", "r²SCAN+U can choose the wrong magnetic order, or give one to a crystal that really has none."], "caution": "Some of these results are doubtful; see the notes after them.", "structure": {"cell": {"a": 5.19, "b": 8.976, "c": 5.189, "beta": 110.05}, "sites": [["Mg", "2a", 0, 0, 0], ["Mg", "4g", 0, 0.3347, 0], ["Mg", "4h", 0, 0.1653, 0.5], ["Fe", "2d", 0, 0.5, 0.5], ["O", "4i", 0.2426, 0, 0.7577], ["O", "8j", 0.2484, 0.1701, 0.2491]], "relaxed_in": "r²SCAN+U (U = 2.5 eV on Fe)", "starting_structure": "a calculated one from the Alexandria database"}, "values": {"refractive_index_at_long_wavelengths": 1.78, "electronic_permittivity": 3.16, "refractive_index_at_589_nm": 1.8, "refractive_index_at_589_nm_by_polarisation": {"along b": 1.8, "at 34° from a": 1.8, "at 54° from c": 1.81}, "birefringence_at_long_wavelengths": 0.011, "birefringence_at_589_nm": 0.012, "abbe_number": 48, "onset_of_direct_absorption_at_1_per_μm_eV": 4.8, "onset_above_band_gap_eV": 1.12, "onset_of_direct_absorption_at_10_per_μm_eV": 5.9, "direct_absorption_at_589_nm_per_μm": 0, "efficiency_of_an_ideal_solar_cell_0.5_μm_thick_by_direct_absorption_percent": 0.1}, "ground_state": {"method": "r²SCAN+U", "program": "dft", "energy_above_hull_meV_per_atom": 10, "magnetic_order": "antiferromagnetic"}, "notes_on_the_results": {"notes": ["Every transition is moved up by 0.44 eV, which makes the least direct gap 3.69 eV, as in HSE06. That is also its band gap, to within 0.02 eV.", "The transition across r²SCAN+U's least direct gap is forbidden or nearly so: its Kane energy 2|p|²/m is under 0.01 eV. No transition at that point up to 3.0 eV higher has a mean Kane energy of 1 eV.", "Direct absorption that is under 1 per μm, but can still matter in a thick piece, begins at the least direct gap of 3.69 eV.", "Some polarisation reaches 1 per μm at 3.81 eV, but from 3.86 to 4.73 eV none does, and only at 5.61 eV do they all. The first polarisation lies along b and the last along b, 0° apart. In between, the strongest absorption falls back to 0.01 per μm, at 3.98 eV.", "Up to 11 eV, the mean ε₂, smoothed, has peaks of 2.4 at 8.8 eV and 2.8 at 10.4 eV.", "A weaker band lies below the main absorption, and the onset at 1 per μm may be either's.", "The remaining notes are on the crystal's structure and ground state.", "The lowest calculated mixture of competing phases rests on the fitted energy of Fe, with which that metal's compounds are usually off by 0.1 eV for each of its atoms, and seldom by over 0.3. Alloys and other metal-rich compounds of Fe are left out in r²SCAN+U, and one of them might lower the mixture."]}, "run_times": {"this_property": ["HSE06 single point with band energies (24 atoms, 30 k-points, bands at 6 k-points, spin-polarised): 60 s on 16 vCPUs (AMD EPYC).", "PBEsol+U single point, 2 runs (24 atoms, 12 k-points, spin-polarised): 7 to 10 s each on 4 vCPUs (AMD EPYC).", "PBEsol+U search for the lowest filling of the orbitals (24 atoms, 12 k-points, spin-polarised, light settings): 31 s on 4 vCPUs (AMD EPYC).", "HSE06 single point with band energies (24 atoms, 30 k-points, bands at 6 k-points, spin-polarised): 3.7 min on 16 vCPUs (AMD EPYC).", "r²SCAN+U single point with independent-particle optics, 2 runs (24 atoms, 196 k-points, spin-polarised): 57 s (1 k-point for the optics, 44 empty bands) and 19 min (67 empty bands) on 16 vCPUs (AMD EPYC).", "Together these used 6.5 vCPU-hours."]}}